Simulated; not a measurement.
{"formula": "Ti6Sn2N", "space_group": "Fm-3m", "property": "plasma frequency and Fermi velocity", "method": {"name": "r²SCAN", "program": "The DFT code and BoltzTraP2 26.3.1", "known_error": "In our tests on 28 metals, its plasma frequencies missed the measured ones by 13% in the median and were mostly too high, most of all in the magnets Fe and FeSn, at 1.7 and 2.6 times the measured."}, "notes": ["BoltzTraP2 interpolated the bands from 84 irreducible k-points. The sums over the Fermi surface are at 300 K, without spin–orbit coupling, averaged over magnetic domains. The plasma frequency is Drude's, unscreened. All electrons are taken to have one mean free path λ, which isn't calculated. Correlations that make electrons heavier are left out.", "These are the figures of the magnetic order that is given, and can change much with that order."], "caution": "The crystal's structure or ground state is in some doubt; see the notes after the results.", "values": {"plasma_frequency_eV": 1.93, "rms_fermi_velocity_1e5_m_per_s": 2.29, "resistivity_times_mean_free_path_1e-16_ohm_m2": 32.7}, "structure": {"cell": {"a": 8.333}, "sites": [["Ti", "24e", 0.2544, 0, 0], ["Sn", "8c", 0.25, 0.25, 0.25], ["N", "4a", 0, 0, 0]], "relaxed_in": "r²SCAN", "starting_structure": "a calculated one from the Alexandria database"}, "ground_state": {"method": "r²SCAN", "program": "dft", "energy_above_hull_meV_per_atom": 55, "magnetic_order": "antiferromagnetic", "kind_of_order_is_decided_in_this_method": false}, "notes_on_the_results": {"notes": ["On their own k-mesh, these sums have 0.44 states per eV and atom at the Fermi level.", "The remaining notes are on the crystal's structure and ground state.", "The crystal's relaxation began in space group I4/mmm with 9 atoms in the primitive cell, and ended within 0.03 Å of the higher symmetry of space group Fm-3m.", "The crystal lies 55 meV per atom above another structure of this formula, one from OQMD in space group P-3m1.", "The magnetic order is undecided, since the lowest states are too close to rank with confidence. Only some starts reach its moments, and DFT often gives such a metal moments that the real one lacks, so this one's may not be real.", "In its magnetic order, a distortion shifts atoms by up to 0.01 Å, which is averaged out in the structure that is given."]}, "run_times": {"this_property": ["r²SCAN single point with band energies, 3 runs (18 atoms, 300 k-points, spin-polarised): from 26 s (bands at 39 k-points) to 2.3 min (bands at 320 k-points) on 16 vCPUs, summing to 3.3 min.", "BoltzTraP2, band interpolation and Boltzmann transport, 2 runs (18 atoms, 26 bands): 5 s (39 irreducible k-points) and 6 s (84 irreducible k-points) on 4 vCPUs (AMD EPYC).", "Together these used 54 vCPU-minutes."]}}